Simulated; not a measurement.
{"formula": "Sr2Rh4BiAs3", "space_group": "P-4m2", "property": "orbital make-up of the electronic states", "method": {"name": "r²SCAN, with Löwdin's projections of the states", "program": "our DFT code", "known_error": "In our tests on 61 crystals, our DFT code and VASP agreed within 0.05 eV on a centre and 1 point on a share nine times in ten, but another choice of orbitals often changes a share by 10 to 60% of itself, and typically moves a centre by 0.1 eV, or by 0.3 for an early metal's d and 0.7 for a metal's p."}, "notes": ["Our DFT code projects the states on free atoms' orbitals, made orthogonal by Löwdin's method, and our own script averages over energy, so counts and shares are approximate.", "A shell's centre is the mean energy of the middle 80% of its filled states, over all its element's atoms, and its marks are the means around their 10% and 90% points. Its count includes its share of the bonds, so a formally empty shell has one too.", "Energies are from the Fermi level, and states are counted down to −12 eV, or −17 for Bi 6s, Bi 6p, As 4s and As 4p. A shell may have gaps between its marks, so its centre is a mean and needn't be a level. Weight in a distant band can pull a mark far out, and the centre too.", "Densities of states are of both spins, and are converged to about 5%, except beside narrow peaks and in dips. Those at the Fermi level are averaged over about 0.1 eV, so beside a steep edge they take in its tail.", "The rest of the states lies in shells that aren't named, such as most elements' outer s, or in no orbital, as between the atoms. Most metals' empty p shells aren't projected on, so their neighbours' counts and shares take in part of that weight.", "The empty d shell of Sr is projected on for the shares, and not for the counts.", "The d shell of Sr is wide enough to take in part of the neighbours' states, so its weight at the Fermi level can be too high.", "These states are calculated without spin–orbit coupling, which would split Bi 6p."], "caution": "The crystal's structure or ground state is in some doubt; see the notes after the results.", "values": {"filled_shells": {"Rh 4d": {"electrons_per_atom": 8.5, "centre_eV": -2.58, "lower_mark_eV": -4.8, "upper_mark_eV": -1.0}, "Bi 6s": {"electrons_per_atom": 1.7, "centre_eV": -11.59, "lower_mark_eV": -13.2, "upper_mark_eV": -5.3}, "Bi 6p": {"electrons_per_atom": 3.2, "centre_eV": -3.84, "lower_mark_eV": -7.0, "upper_mark_eV": -0.7}, "As 4s": {"electrons_per_atom": 1.7, "centre_eV": -11.75, "lower_mark_eV": -12.5, "upper_mark_eV": -6.9}, "As 4p": {"electrons_per_atom": 3.7, "centre_eV": -4.1, "lower_mark_eV": -5.7, "upper_mark_eV": -0.9}}, "states_at_the_fermi_level_per_eV_per_atom": 0.53, "mean_states_per_eV_per_atom_in_ranges_from_the_fermi_level": {"−1.5 to 0 eV": 0.64, "−0.3 to 0 eV": 0.62, "0 to 0.3 eV": 0.57, "0 to 1.5 eV": 0.48}, "shares_at_the_fermi_level_percent": {"Rh 4d": 50, "As 4p": 22, "Sr 4d": 13, "Bi 6p": 6, "As 4s": 2, "Bi 6s": 1, "the rest": 6}, "states_at_the_fermi_level_per_eV_per_atom_of_its_element": {"Sr 4d": 0.35, "Rh 4d": 0.66, "Bi 6s": 0.065, "Bi 6p": 0.33, "As 4s": 0.04, "As 4p": 0.39}}, "structure": {"cell": {"a": 4.386, "c": 10.396}, "sites": [["Sr", "2g", 0, 0.5, 0.2422], ["Rh", "1a", 0, 0, 0], ["Rh", "1b", 0.5, 0.5, 0], ["Rh", "2g", 0, 0.5, 0.6434], ["Bi", "1c", 0.5, 0.5, 0.5], ["As", "1d", 0, 0, 0.5], ["As", "2g", 0, 0.5, 0.8779]], "relaxed_in": "r²SCAN", "starting_structure": "a calculated one from the Alexandria database"}, "ground_state": {"method": "r²SCAN", "program": "our DFT code", "energy_above_hull_meV_per_atom": 110, "magnetic_order": "ferromagnetic", "kind_of_order_is_decided_in_this_method": false}, "notes_on_the_results": {"notes": ["Within 1.5 eV of the Fermi level the density of states, per eV and atom and averaged over about 0.1 eV, is highest (0.80) at −1.35 eV. Within 1.5 eV of the Fermi level it is lowest (0.35) at +1.10 eV.", "The remaining notes are on the crystal's structure and ground state.", "The magnetic order is undecided, since the lowest states are too close to rank with confidence. DFT often gives a metal weak moments that the real one lacks, so this one's may not be real."]}, "run_times": {"this_property": ["Our DFT code, r²SCAN single point with density of states, 2 runs (10 atoms, 256 k-points, 1,575-point k-mesh for the density of states, spin-polarised): 1.9 to 2.3 min each on 16 vCPUs (Intel Xeon).", "Of these, the runs added for the analysis of the shells (methods run: r²SCAN) used 36 vCPU-minutes.", "Of these, the runs added for the analysis of the Fermi level (methods run: r²SCAN) used 31 vCPU-minutes.", "A calculation may also rest on runs that weren't added for it."]}}